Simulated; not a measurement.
{"formula": "CaCu3Fe2Sb2O12", "space_group": "Pn-3", "property": "Mössbauer parameters", "of": {"nucleus": "121Sb"}, "method": {"name": "r²SCAN", "program": "dft", "known_error": "In our tests its isomer shifts missed 16 measured ones by 0.5 mm/s on average, and its quadrupole couplings missed 83 measured ones of various elements, three of them Sb's, by 10% in the median."}, "notes": ["The parameters are for atoms at rest. Velocities are for the γ ray of 37.13 keV. They are calculated without the U, on the structure and in the magnetic order that r²SCAN+U gave. The coupling is eQVzz, for the ground level's tabulated quadrupole moment Q of −543 mb (Stone, IAEA, INDC(NDS)-0833, 2021).", "The hyperfine field rests on the calculated magnetic order, leaves out its orbital and dipolar parts, and isn't given as a value. At Sb in Pd₂MnSb it was 15% too large (Phys. Rev. C 13, OSTI 7362589).", "The isomer shift is against InSb, from the density at the nucleus by a straight line that is fitted to the measured shifts of 16 sites. In our tests that line put InSb itself at +0.47 mm/s, and not at zero. How well it ranks similar crystals hasn't been tested.", "Spin–orbit coupling is left out, which can move the gradients at and beside Sb. In our tests it moved some heavy elements' by next to nothing, and Bi's in Bi₂Se₃ by over half.", "The gradients are those of the magnetic state, whose order, uneven filling of the orbitals or slight distortion can give a site a gradient or an asymmetry that the structure's symmetry forbids.", "The remaining notes are on the crystal's structure and ground state.", "In our tests on ten oxides and oxychlorides of divalent Cu, the gap in r²SCAN with a U missed measured ones by 0.4 eV on average, and was from 1.0 too narrow to 0.4 too wide.", "r²SCAN+U can choose the wrong magnetic order, or give one to a crystal that really has none.", "Where Cu is beyond divalent, the gap and the moments can be false: r²SCAN with a U gave both to LaCuO₃, whose films are paramagnetic metals (Wang et al., arXiv:2504.07369, 2025)."], "caution": "The crystal's structure or ground state is in some doubt; see the notes after the results.", "structure": {"origin_choice": 2, "cell": {"a": 7.509}, "sites": [["Ca", "2a", 0.25, 0.25, 0.25], ["Cu", "6d", 0.25, 0.75, 0.75], ["Fe", "4b", 0, 0, 0], ["Sb", "4c", 0.5, 0.5, 0.5], ["O", "24h", 0.0551, 0.5745, 0.7524]], "relaxed_in": "r²SCAN+U (U = 3 eV on Cu and 2.5 eV on Fe)", "starting_structure": "a calculated one from the Materials Project"}, "values": {"sites": {"Sb": {"isomer_shift_mm_per_s": 7.93, "quadrupole_coupling_mm_per_s": 0.57, "Vzz_1e21_V_per_m2": -1.3, "asymmetry": 0, "Vzz_axis": "along ⟨111⟩", "contact_hyperfine_field_T": null}}}, "ground_state": {"method": "r²SCAN+U", "program": "dft", "energy_above_hull_meV_per_atom": 9, "magnetic_order": "ferrimagnetic"}, "notes_on_the_results": {"notes": ["At Sb the calculation gives a contact hyperfine field of +30.8 T, counted as positive along the crystal's net spin moment.", "By Löwdin's projections, Sb's valence shell holds 0.98 s and 1.81 p electrons, of which the p orbital along the axis of Vzz holds 0.61 electrons, and the two across it 0.60 each on average. These counts move charge from anions to cations, so they compare only between sites with like neighbours, and to about 0.03 electron. In our tests an imbalance of under 0.2 electron followed the gradient poorly. In a few test crystals an s electron was worth about −19 mm/s of shift, and a p electron +1.", "The remaining notes are on the crystal's structure and ground state.", "The electrons with a U may settle in several states, and this is the lowest that a search found in this cell."]}, "run_times": {"this_property": ["r²SCAN single point (40 atoms, 3×3×3 k-mesh, spin-polarised): 49 s on 4 vCPUs (AMD EPYC).", "r²SCAN single point, 2 runs (40 atoms, 5×5×5 k-mesh, spin-polarised): 35 to 40 s each on 16 vCPUs (AMD EPYC).", "r²SCAN single point with electric field gradients (40 atoms, 5×5×5 k-mesh, spin-polarised): 45 s on 16 vCPUs (AMD EPYC).", "Together these used 35 vCPU-minutes."]}}